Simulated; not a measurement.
{"formula": "Ra2HgO2Br2", "space_group": "C2/m", "property": "electric field gradients and quadrupole couplings", "method": {"name": "r²SCAN+rVV10", "program": "dft", "known_error": "These runs use's own PAW data, which differ from the ground state's."}, "notes": ["The gradients are for atoms at rest. Vzz is the tensor's principal value of largest size. A coupling is the size of eQVzz/h, for the isotope's tabulated quadrupole moment Q (Stone, IAEA, INDC(NDS)-0833, 2021).", "Spin–orbit coupling is left out, which can move the gradients at and beside Hg. In our tests it moved some heavy elements' by next to nothing, and Bi's in Bi₂Se₃ by over half.", "We haven't compared a gradient at Ra and Hg with measurement, so the known error doesn't cover it.", "The remaining notes are on the crystal's structure and ground state.", "Nearly all the compounds of Ra from which the hull is built are copies of like elements' compounds, so a missing competing phase is likelier than usual.", "The gap in r²SCAN+rVV10 is typically 20 to 30% too narrow, by our tests."], "structure": {"cell": {"a": 12.27, "b": 4.371, "c": 8.486, "beta": 121.69}, "sites": [["Ra", "4i", 0.1919, 0, 0.754], ["Hg", "2a", 0, 0, 0], ["O", "4i", 0.1809, 0, 0.0635], ["Br", "4i", 0.4272, 0, 0.6424]], "relaxed_in": "r²SCAN+rVV10", "starting_structure": "a guess, made by putting other elements into another crystal's structure, with its cell estimated from like compounds, by learned potentials and a fit to DFT's volumes"}, "values": {"sites": {"Ra": {"Vzz_1e21_V_per_m2": 22.1, "asymmetry": 0.36}, "Hg": {"Vzz_1e21_V_per_m2": -71.4, "asymmetry": 0.07, "Vzz_axis": "towards a neighbouring O", "isotope": "201Hg", "quadrupole_coupling_size_MHz": 669, "highest_NQR_line_MHz": 335}, "O": {"Vzz_1e21_V_per_m2": 13.0, "asymmetry": 0.0, "isotope": "17O", "quadrupole_coupling_size_MHz": 8.05, "highest_NQR_line_MHz": 2.41}, "Br": {"Vzz_1e21_V_per_m2": -1.14, "asymmetry": 0.75, "isotope": "79Br", "quadrupole_coupling_size_MHz": 8.48, "highest_NQR_line_MHz": 4.62}}}, "ground_state": {"method": "r²SCAN+rVV10", "program": "dft", "energy_above_hull_meV_per_atom": 0, "magnetic_order": "none"}, "run_times": {"this_property": ["r²SCAN+rVV10 single point with electric field gradients (7 atoms, 200 k-points): 16 s on 4 vCPUs (Intel Xeon)."]}}